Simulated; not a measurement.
{"formula": "SrCaMn2O6", "space_group": "Pmc2_1", "property": "band gap", "method": {"name": "HSE06, without phonons or spin–orbit coupling", "program": "dft", "known_error": "In our tests on 44 magnetic insulators of 3d metals, HSE06 missed the measured gap, mostly an edge of absorption, by 0.7 eV on average, and was usually too wide."}, "notes": ["The remaining notes are on the crystal's structure and ground state.", "r²SCAN+U can choose the wrong magnetic order, or give one to a crystal that really has none."], "structure": {"cell": {"a": 7.527, "b": 5.333, "c": 5.313}, "sites": [["Sr", "2a", 0, 0.2468, 0], ["Ca", "2b", 0.5, 0.2517, 0.0373], ["Mn", "4c", 0.2546, 0.2489, 0.5149], ["O", "2a", 0, 0.2899, 0.5135], ["O", "2b", 0.5, 0.1909, 0.5048], ["O", "4c", 0.2327, 0.0239, 0.2395], ["O", "4c", 0.2841, 0.4753, 0.7881]], "relaxed_in": "r²SCAN+U (U = 1.7 eV on Mn)", "starting_structure": "a calculated one from the Materials Project"}, "values": {"band_gap_eV": 2.31, "gap_type": "direct", "valence_top_at": "Γ", "conduction_bottom_at": "Γ", "least_direct_gap_eV": 2.31, "sizes_of_the_largest_moments_within_atomic_spheres_μB": {"Mn": 2.54}}, "ground_state": {"method": "r²SCAN+U", "program": "dft", "energy_above_hull_meV_per_atom": 40, "band_gap_eV": 1.25, "magnetic_order": "antiferromagnetic"}, "run_times": {"this_property": ["HSE06 single point with band energies (20 atoms, 32 k-points, bands at 2 k-points, spin-polarised): 68 s on 16 vCPUs (AMD EPYC)."]}}